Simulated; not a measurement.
{"formula": "K2Mn(SO4)F3", "space_group": "Pbcn", "property": "relaxed structure and formation energy", "method": {"name": "r²SCAN+U (U = 1.7 eV on Mn)", "program": "dft", "known_error": "On oxides and halides with a U in our tests, it missed measured formation enthalpies by 0.03 eV per atom and volumes by 1% on average. Its competing phases and elements may have used any of our builds. Put on one zero, their energies agreed within 0.13 meV per atom in nine of ten, but about one magnetic run in fifty ended in another state."}, "notes": ["A learned potential took the relaxation's first steps, and DFT finished it. No distortion of lower symmetry was looked for, except any that an order of spins or orbitals brings, so the crystal may be unstable against one.", "The hull is built from a list of measured and predicted phases of these elements, in the same method. Most of those were relaxed by a learned potential and then loosely by DFT, which in a few left the potential's cell as it was.", "The energies of the metals with a U, and of O₂, F₂ and Cl₂, each have a shift that is fitted to measured formation enthalpies.", "In our tests on fluorides of Cr and Co, the method favoured the metal's higher valence by about 0.2 eV per metal atom, which bears on the energy above the hull.", "A label such as O1 counts that element's sites, in the structure's order.", "The formation energy is relative to bcc K, Mn's fitted energy, orthorhombic S₈, O₂'s fitted energy and F₂'s fitted energy.", "Our list of phases has no other structure of this formula, so none was compared.", "In our tests on oxides, the gap in r²SCAN with a U missed measured ones by 0.5 eV on average, and was about as often too wide as too narrow.", "r²SCAN+U can choose the wrong magnetic order, or give one to a crystal that really has none."], "caution": "Some of these results are doubtful; see the notes after them.", "values": {"formation_energy_eV_per_atom": -2.417, "energy_above_hull_meV_per_atom": 0, "band_gap_eV": 1.98, "gap_is_direct": false, "least_direct_gap_eV": 2.01, "density_g_per_cm3": 2.88, "volume_Å3_per_atom": 14.99, "magnetic_order": "antiferromagnetic", "kind_of_order_is_decided_in_this_method": true, "net_moment_μB_per_formula_unit": 0.0, "dimensions_of_bonding": 3, "is_polar": false, "nearest_neighbours_Å": {"S–O": 1.46, "Mn–F": 1.82, "K–O": 2.69}, "neighbours": {"K": "5 O at 2.69 to 3.49 Å and 4 F at 2.74 to 2.98 Å [1 more O at 3.64 Å]", "Mn": "4 F (2 at 1.82 and 2 at 2.07 Å) and 2 O at 2.01 Å [MnF₄O₂ octahedron, uneven bonds, angles 87 to 93°]", "S": "4 O (2 at 1.46 and 2 at 1.51 Å)", "O1": "1 S at 1.51 Å, 1 Mn at 2.01 Å (S–O–Mn 129°) and 2 K at 2.74 and 3.49 Å", "O2": "1 S at 1.46 Å and 3 K (1 at 2.69, 1 at 2.86 and 1 at 3.17 Å)", "F1": "2 Mn at 2.07 Å (124° apart) and 2 K at 2.74 Å", "F2": "1 Mn at 1.82 Å and 3 K (1 at 2.76, 1 at 2.78 and 1 at 2.98 Å)"}, "shortest_distances_of_other_pairs_Å": {"K–S": 3.54, "Mn–Mn": 3.64, "K–Mn": 3.7}, "lowest_mixture_of_other_formulas": [{"formula": "KMnF4", "space_group": "P2_1/c", "share_of_atoms": 0.409, "formation_energy_eV_per_atom": -2.971, "structure_is_from": "the Materials Project"}, {"formula": "K2SO4", "space_group": "Pnma", "share_of_atoms": 0.318, "formation_energy_eV_per_atom": -2.132, "structure_is_from": "the Materials Project"}, {"formula": "KMn(SO4)2", "space_group": "P-1", "share_of_atoms": 0.273, "formation_energy_eV_per_atom": -1.843, "structure_is_from": "OQMD"}], "energy_above_that_mixture_meV_per_atom": -21}, "measured": ["Measured at an unlisted temperature: a = 10.770 Å, b = 8.450 Å and c = 7.260 Å (Journal of the Chemical Society A: Inorganic, Physical, Theoretical, page 3074, 1971; COD 1527329). The relaxed volume is 0.2% smaller. In the measured cell, the relaxed fractional coordinates put every atom within 0.06 Å of its measured place.", "Measured: density 2.87 g/cm³ (single crystal, X-ray density).", "Measured: volume 15.02 Å³/atom (diffraction)."], "structure": {"cell": {"a": 10.744, "b": 8.431, "c": 7.282}, "sites": [["K", "8d", 0.1905, 0.3261, 0.1924], ["Mn", "4a", 0, 0, 0], ["S", "4c", 0, 0.6898, 0.25], ["O", "8d", 0.0617, 0.2046, 0.6095], ["O", "8d", 0.0976, 0.4044, 0.8363], ["F", "4c", 0, 0.1159, 0.25], ["F", "8d", 0.1625, 0.058, 0.9734]], "relaxed_in": "r²SCAN+U (U = 1.7 eV on Mn)", "before_relaxation": {"source": "a measured one from the Crystallography Open Database", "space_group": "Pbcn", "cell": {"a": 10.77, "b": 8.45, "c": 7.26}, "sites": [["K", "8d", 0.191, 0.3268, 0.1954], ["Mn", "4a", 0, 0, 0], ["S", "4c", 0, 0.6892, 0.25], ["O", "8d", 0.0597, 0.2046, 0.6085], ["O", "8d", 0.0982, 0.4051, 0.8363], ["F", "4c", 0, 0.1095, 0.25], ["F", "8d", 0.1619, 0.0557, 0.9755]]}}, "notes_on_the_results": {"notes": ["In a separate calculation of its elastic constants at 0 K, a strain lowered the structure's energy, so it came out mechanically unstable. These values are for it undistorted.", "Through its 2 O and 4 F, Mn shares corners with 2 Mn (Mn–F–Mn 124°) and 2 S. Through its 4 O, S shares corners with 2 Mn. That count leaves out K.", "The relaxed crystal is itself among the listed phases, one from the Materials Project, and the Materials Project or the COD lists a sample in its space group.", "Occupations of the d shells' natural orbitals, out of 1 for each spin, with U = 1.7 eV on Mn: Mn, majority 1.00, 0.99 × 3, 0.37 and minority 0.22, 0.14, 0.08, 0.07, 0.05.", "The electrons with a U may settle in several states, and this is the lowest that a search found in this cell.", "The band gap is indirect, from the zone-boundary point k = (0, 0, 0.5) to Γ. The least direct gap lies at the zone-boundary point k = (0, 0, 0.5). Here k is in the reciprocal axes of the conventional cell."]}, "run_times": {"relaxation_and_ground_state": ["The learned potential PET-OMat, first guess at the structure, which DFT may not use (44 atoms): 12 s on 4 vCPUs (AMD EPYC).", "r²SCAN+U single point, 18 runs (spin-polarised): from 11 s (44 atoms, 8 k-points, light settings) to 46 s (44 atoms, 72 k-points) on 16 vCPUs (AMD EPYC), summing to 5.9 min.", "r²SCAN+U search for the lowest filling of the orbitals, 2 runs (44 atoms, 4 k-points, spin-polarised, light settings): 40 s to 1.7 min each on 4 vCPUs (AMD EPYC).", "r²SCAN+U relaxation (44 atoms, 3×3×3 k-mesh, spin-polarised, 8 steps): 38 s on 16 vCPUs (AMD EPYC).", "r²SCAN+U single point with band energies, 3 runs (44 atoms, 72 k-points, spin-polarised): from 66 s (bands at 30 k-points) to 81 s (bands at 66 k-points) on 16 vCPUs (AMD EPYC), summing to 3.6 min.", "Together these used 2.9 vCPU-hours."]}}